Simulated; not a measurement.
{"fragment": "CHCHCH", "formula": "C3H3", "face": "NiAl(110)", "about": "Part of a network of reactions for the thermal atomic layer deposition of NiAl on itself. The slab was cut from the crystal at rev-vdW-DF2's lattice (a = 2.881 Å), and is 6.2 Å thick, with its lowest 50% of atoms held and Al and Ni outermost. In rev-vdW-DF2 it had the lowest surface energy of 8 endings of 5 low-index faces that aren't polar, each in its smallest cell, at chemical potentials midway between those of the film's equilibria with its two neighbouring solids. In rev-vdW-DF2's tests of this slab with Cl, CO and an adatom, a finer k-mesh than the energies' moved an energy of adsorption by up to 0.02 eV (1.2%), a wider cell (where the site was the same) by 0.01 eV (1.1%), and more held layers by 0.04 eV (2.9%), where the percentages are of those energies' mean size.", "method": "Plane-wave PAW DFT. rev-vdW-DF2 made the structures and vibrations, from starts that learned potentials proposed, and r²SCAN+rVV10, optB88-vdW and RPBE are single points on those structures. optB88-vdW is close kin to rev-vdW-DF2, so their agreement shows little, and RPBE has no dispersion, so it binds large fragments too weakly. A star marks what is adsorbed. Each fragment is alone in its cell on a clean face, where a film that grows is crowded and rough. Energies are electronic, with no zero-point energy unless they say so. The slab is Al32Ni32, with its lowest 32 atoms held, in a cell of 0.94 nm² by 22.5 Å, with a dipole correction. Its k-mesh is 2×2 shifted for structures and 3×3 for energies, which are extrapolated from a Gaussian smearing of 0.2 eV. Each energy had a search for lower electronic states. rev-vdW-DF2's also tested for a magnet, and the other methods have spin only where it found one. Free molecules and solids were relaxed in rev-vdW-DF2 too, in cells and meshes of their own, and each method has one cutoff for them and the slab. Atoms count as bonded within 1.22 times the sum of their covalent radii plus 0.1 Å, and hollows of different stacking aren't told apart. Wavenumbers are with the slab held still, so by the reduced mass the stretch of a bond to one of its atoms is too low, by up to about half where that atom is much the lighter.", "search": "The learned potential PET-MAD relaxed 112 starts, which were made by docking it at random sites. It then tried 64 changes to the lowest. Another learned potential relaxed 144 more starts. DFT relaxed 4 of the proposed structures.", "known_errors": ["Against 9 binding energies of H, O and small molecules on Ru, Rh and Ir, derived from measurements, the mean absolute error was 0.33 eV (29% of the mean size) in rev-vdW-DF2, 0.49 (43%) in r²SCAN+rVV10, 0.33 (29%) in optB88-vdW and 0.29 (25%) in RPBE. In rev-vdW-DF2, all of them were too strong. RPBE's error is mostly that of NH₃ and two alkanes, which it binds too weakly or not at all. In rev-vdW-DF2, 7 differences between them of over 0.2 eV (0.61 on average) were 25% off, and 100% had the right sign. So rev-vdW-DF2 missed our pass mark (0.2 eV and 25%, with differences under 50% off and 85% right in sign). Trends between faces are barely tested. No measured case had a halogen, a precursor or a large ligand, or was on Mo or a compound.", "A random 75 early fragments were searched again, about three times as hard and from another seed. In rev-vdW-DF2 that found a state over 0.1 eV lower (3% of a mean formation energy) in 6 of them, by at most 0.8 eV. The larger ones among them had had about 50 to 65 starts on PET-MAD, where later ones have 112."], "first_starts_that_became_something_else_on_PET-MAD": {"cyclo[CHCHCH]*": 6, "CHCCH* + H*": 5}, "formation_energy_eV": {"reaction": "3 CH4(g) → CHCHCH* + 4.5 H2(g)", "rev-vdW-DF2": 3.73, "r²SCAN+rVV10": 3.94, "optB88-vdW": 3.71, "RPBE": 4.88, "range": "1.17 eV, 29% of their mean size (0.23 eV without RPBE)", "signs": "agree"}, "in_rev-vdW-DF2": {"bonded": "C to 1 Al and 1 Ni (×2); C to 1 Ni", "bonds_to_the_slab_Å": {"C1–Al(s)": [1.98], "C1–Ni(s)": [2.17], "C3–Ni(s)": [2.07], "C5–Al(s)": [1.98], "C5–Ni(s)": [2.17]}, "own_bonds_Å": {"C1–H2": 1.1, "C1–C3": 1.43, "C3–H4": 1.1, "C3–C5": 1.43, "C5–H6": 1.1}, "bader_charge_e": -1.63, "bader_charges_e": {"C1": -0.81, "H2": 0.02, "C3": -0.08, "H4": 0.03, "C5": -0.81, "H6": 0.02}, "work_function_eV": {"clean": 4.89, "with_it": 4.5}, "d_band_centre_of_the_bonded_atoms_when_clean_eV": -1.53, "largest_move_of_a_slab_atom_Å": 0.28, "wavenumbers_cm-1": "144 244 249 377 420 458 606 740 764 941 1005 1079 1196 1250 1362 2918 2922 2975", "poses_and_their_eV_above_it_on_the_structures_mesh": [["C to 1 Al and 1 Ni (×2); C to 1 Ni", 0.0], ["C to 1 Al and 2 Ni; C to 1 Ni; C to 2 Al and 1 Ni", 0.18], ["C to 1 Al and 1 Ni (×2); C to 1 Al", 0.25], ["C to 2 Al and 1 Ni; C to 1 Al; C to 1 Al and 1 Ni", 0.25]], "structure_Å": "C1 0.00 0.00 1.42; H2 0.81 0.48 2.00; C3 -0.38 -1.27 1.95; H4 0.19 -1.67 2.80; C5 -1.45 -2.05 1.42; H6 -1.64 -2.97 2.00; Al(s) -1.06 0.98 0.06; Ni(s) 0.10 -1.61 -0.04; Al(s) -2.73 -1.38 0.06"}, "run_times": ["a search for a fragment's poses with the learned potential PET-MAD (70 atoms): 299 s on 16 vCPUs (AMD EPYC).", "relaxations with a learned potential, and not DFT (70 atoms): 9 s on one shared H100.", "rev-vdW-DF2 relaxation of a slab, 5 runs (64 to 70 atoms): 23 to 188 s each on 16 vCPUs (AMD EPYC).", "rev-vdW-DF2 single point on a slab, with a search for lower electronic states, 3 runs (64 to 70 atoms): 11 to 163 s each on 16 vCPUs (AMD EPYC).", "r²SCAN+rVV10 single point on a slab, with a search for lower electronic states, 2 runs (64 to 70 atoms): 71 to 103 s each on 16 vCPUs (AMD EPYC).", "optB88-vdW single point on a slab, with a search for lower electronic states, 2 runs (64 to 70 atoms): 18 to 39 s each on 16 vCPUs (AMD EPYC).", "RPBE single point on a slab, with a search for lower electronic states, 2 runs (64 to 70 atoms): 17 to 28 s each on 16 vCPUs (AMD EPYC).", "rev-vdW-DF2 force constants of an adsorbate by finite differences in the DFT code (70 atoms): 427 s on 16 vCPUs (AMD EPYC)."]}